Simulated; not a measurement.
{"formula": "Li2PoS3", "space_group": "P2_1/c", "property": "electric field gradients and quadrupole couplings", "method": {"name": "r²SCAN", "program": "dft", "known_error": "In our tests on 74 crystals, 83 quadrupole couplings of various elements lay typically 10% from the measured ones, and within 25% four times in five, though small ones can be far off."}, "notes": ["The gradients are for atoms at rest. Vzz is the tensor's principal value of largest size. A coupling is the size of eQVzz/h, for the isotope's tabulated quadrupole moment Q (Stone, IAEA, INDC(NDS)-0833, 2021). A site's number counts its element's sites in the structure's order.", "Spin–orbit coupling is left out, which can move the gradients at and beside Po. In our tests it moved some heavy elements' by next to nothing, and Bi's in Bi₂Se₃ by over half.", "We haven't compared a gradient at Po with measurement, so the known error doesn't cover it.", "The remaining notes are on the crystal's structure and ground state.", "Nearly all the compounds of Po from which the hull is built are copies of like elements' compounds, so a missing competing phase is likelier than usual.", "The ground state's two gaps alone don't show whether spin–orbit coupling has inverted the bands.", "Without spin–orbit coupling, the gap in r²SCAN of a compound of Pb, Bi or Po can be far wider than the real one, as it is in PbTe and Bi₂Te₃.", "With spin–orbit coupling a gap in r²SCAN is usually too narrow, unless the bands are inverted, so it needn't be nearer the real one than the gap without."], "values": {"sites": {"Li1": {"Vzz_1e21_V_per_m2": 0.049, "asymmetry": 0.21, "Vzz_axis": "towards a neighbouring S", "isotope": "7Li", "quadrupole_coupling_size_MHz": 0.048, "highest_NQR_line_MHz": 0.024}, "Li2": {"Vzz_1e21_V_per_m2": 0.033, "asymmetry": 0.32, "Vzz_axis": "at 38° to its shortest bond (to S)", "isotope": "7Li", "quadrupole_coupling_size_MHz": 0.032, "highest_NQR_line_MHz": 0.016}, "Po": {"Vzz_1e21_V_per_m2": -31.8, "asymmetry": 0.53}, "S1": {"Vzz_1e21_V_per_m2": 16.3, "asymmetry": 0.05, "isotope": "33S", "quadrupole_coupling_size_MHz": 27.3, "highest_NQR_line_MHz": 13.7}, "S2": {"Vzz_1e21_V_per_m2": 18.5, "asymmetry": 0.07, "isotope": "33S", "quadrupole_coupling_size_MHz": 31.0, "highest_NQR_line_MHz": 15.5}, "S3": {"Vzz_1e21_V_per_m2": 14.8, "asymmetry": 0.3, "isotope": "33S", "quadrupole_coupling_size_MHz": 24.8, "highest_NQR_line_MHz": 12.6}}}, "structure": {"cell": {"a": 5.404, "b": 11.68, "c": 7.892, "beta": 91.13}, "sites": [["Li", "4e", 0.2416, 0.095, 0.3836], ["Li", "4e", 0.2538, 0.7288, 0.3453], ["Po", "4e", 0.2666, 0.0813, 0.8304], ["S", "4e", 0.2391, 0.2512, 0.1305], ["S", "4e", 0.2547, 0.575, 0.121], ["S", "4e", 0.2624, 0.5961, 0.6174]], "relaxed_in": "r²SCAN", "starting_structure": "a guess, made by putting other elements into another crystal's structure, with its cell estimated from like compounds, by learned potentials and a fit to DFT's volumes"}, "ground_state": {"method": "r²SCAN", "program": "dft", "energy_above_hull_meV_per_atom": 0, "magnetic_order": "none"}, "run_times": {"this_property": ["r²SCAN single point with electric field gradients (24 atoms, 80 k-points): 13 s on 16 vCPUs (Intel Xeon)."]}}